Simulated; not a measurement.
{"formula": "PtSe2", "space_group": "P-3m1", "property": "the paramagnet's gap, local moments and mass enhancement, from its d electrons' repulsion", "method": {"name": "DFT+DMFT, starting from the crystal as relaxed in r²SCAN+rVV10", "program": "w2dynamics 1.1.5; Quantum ESPRESSO 7.5; TRIQS 4.0.2", "settings": {"double_counting": "fixed", "kelvin": 600, "anion_u": true}, "run_in": "r²SCAN+DMFT at 600 K with a fixed double counting", "by_quantity": ["band gap, Sommerfeld coefficient: r²SCAN+DMFT at 600 K with a fixed double counting, paramagnetic"], "in_general": "Dynamical mean-field theory solves open d shells' density–density repulsion by quantum Monte Carlo, without magnetic order, spin–orbit coupling or correlations between atoms. It starts from DFT, with a fixed U lowering anions' p levels. U is from linear response (±0.5 eV), and J 70% of the atom's. Gaps are mostly within 1 eV of measurement (Fe₂O₃'s is nearly doubled), γ within about threefold. Some Mott insulators stay metallic. Its bands are r²SCAN's, or PBEsol's if that loop fails, lets a d count run away or loses a high spin. In our tests, whose pseudopotentials kept their model core charges, its gaps on r²SCAN's and PBEsol's bands differed by up to about 0.8 eV, either way. On r²SCAN's bands with those pseudopotentials, over a third of the high-spin oxides of Mn, Fe and Co didn't settle, and so got no values. On PBEsol's, the fluoride MnF₂'s gap is 2 to 4 eV too narrow. Quantum ESPRESSO gives the bands and U. TRIQS gives the orbitals and lattice sums, and w2dynamics the Monte Carlo, which TRIQS repeats. Our own scripts run the loop, fit the self-energy, and derive gaps, masses and γ.", "caveats": ["Peaks that lie over 1 eV away are rough, and may merge.", "A broad band may give none, though it holds many states. A lasting moment is the square root of the spin's correlation over an imaginary time of ħ/2kT.", "Hund's coupling, the double counting and the use of a U on anions were chosen here to suit measured gaps, masses and heat capacities, perhaps including this crystal's."]}, "caution": "Some of these results are doubtful; see the notes after them.", "structure": {"cell": {"a": 3.729, "c": 5.271}, "sites": [["Pt", "1a", 0, 0, 0], ["Se", "2d", "1/3", "2/3", 0.2464]], "relaxed_in": "r²SCAN+rVV10", "starting_structure": "a measured one from the Crystallography Open Database"}, "values": {"paramagnet's_state_by_DMFT_(insulator_semimetal_bad_metal_damped_metal_or_Fermi_liquid)": "Fermi liquid", "paramagnet's_gap_by_DMFT_in_eV": 0, "magnetic_ions'_share_of_the_states_at_the_poorer_edge_of_the_gap_by_DMFT_taken_as_0_if_there_is_no_gap_or_a_wide_band_sets_it_in_%": 0, "mass_enhancement_by_DMFT": 1.0, "electronic_heat_capacity_coefficient_γ_by_DMFT_per_formula_unit_in_mJ/(mol_K²)": 0.3, "paramagnet's_largest_lasting_local_moment_along_one_axis_by_DMFT_in_μB": 0, "largest_instantaneous_local_moment_along_one_axis_by_DMFT_in_μB": 1.05}, "notes_on_the_results": {"notes": ["DFT+DMFT of the paramagnet at 600 K, by w2dynamics and TRIQS on Quantum ESPRESSO's r²SCAN bands without spin (with a GGA's pseudopotentials, remade without their model core charges). The p levels are lowered by a fixed U, from linear response in other compounds: 3 eV on Se. The d shells have U from linear response in PBEsol and J at 70% of the free atom's: 4.6 and 0.64 eV for Pt. Spin–orbit coupling is left out, though in Pt it can decide the state. The double counting is fixed at the bands' own d counts, which holds the shells near those, in place of the density's feedback.", "The paramagnet has no gap. Within a few kT of the Fermi level it has 0.09 states per eV per atom, where the bands have a gap of 0.1 eV. Its quasiparticles are 1.02 times as heavy as band electrons. Without that mass, but shifted by the self-energy and interpolated onto a finer mesh, their bands would have 0.04 states per eV per atom over about 0.1 eV at the Fermi level, or 0.1 per formula unit. With the mass, that gives a γ of 0.3 mJ/(mol K²) per formula unit, or 0.1 per atom, to which phonons would add. Those shifted bands' states are 25% Pt d, and the mass is the mean over them of each orbital's own, which is 1 − Im Σ/ω at the first Matsubara frequency, with 1 for the rest. The quasiparticles are long-lived, with no lasting moment of over 1.0 μB, so it is a Fermi liquid. Their scattering rate, as a half-width, is under 0.05 kT.", "It has no gap, but only just enough states at the Fermi level to count as a metal, so whether it's a metal or a semimetal is unsure.", "Pt's d shell holds 8.61 electrons with its share of the bonds (8.56 in the bands), and that number fluctuates by ±0.81. Electrons in each orbital, lowest level first, with its mass enhancement (x lies along a, and z at right angles to a and b): t₂g 1.98 (1.07) × 2; t₂g (dz²) 1.97 (1.07); eg 1.34 (1.09) × 2.", "Pt's moment is 1.05 μB at any instant, as a root mean square along one axis, and 0.00 μB of that lasts rather than being screened. Independent electrons with these occupations would have 0.98 μB at any instant. Its d states peak at about −5.6, −4.4, −3.6 and +1.4 eV from the Fermi level. Peaks that lie over 1 eV away are rough, and may merge. A broad band may give none, though it holds many states. A lasting moment is the square root of the spin's correlation over an imaginary time of ħ/2kT. In a Fermi liquid it shrinks on cooling, and under about 0.15 μB it can't be told from zero."], "on_the_method": {"caveats": ["It has no gap, but only just enough states at the Fermi level to count as a metal, so whether it's a metal or a semimetal is unsure."]}}, "run_times": {"this_calculation": ["Quantum ESPRESSO, DFPT@PBEsol linear-response Hubbard U with its ground state (3 atoms, 1 perturbed atom, coarse k- and q-meshes): 37 s on 16 vCPUs (AMD EPYC)."]}}